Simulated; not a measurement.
{"formula": "CaSe", "space_group": "Fm-3m", "property": "point defect", "of": {"defect": "interstitial Li"}, "method": {"name": "r²SCAN+rVV10 supercell at one k-point, searched from several starting structures in PBEsol, corrected for its size, and set against HSE06's band edges", "program": "VASP 6.6.1, with our DFT code for the band edges and the permittivity, and pydefect 0.10.1 for the correction"}, "notes": ["Charges from +1 to −1 were calculated, in a supercell of 54 atoms whose images lie 12.5 Å apart. There, at one mean-value k-point, away from Γ, VASP relaxed four defect structures with PBEsol, and then, with r²SCAN+rVV10, the best at each charge that the defect held. A relaxation stops, often at its first step in the second functional, once it is predicted to gain under 4 meV more in the first or 8 meV in the second, and that gain is counted. One that runs out of steps may have up to 50 meV left. The size correction (after Kumagai and Oba) uses a static permittivity of 10.8.", "Only its likeliest places were calculated, so a lower one may have been missed. Only the nearest neighbours are listed, so longer bonds may be left out. HSE06 often makes so wide a gap too narrow, by a few tenths of an eV or, in the widest, by over 2 eV, so levels may lie further from one edge or both than is given, and one just inside the true gap may be missed. The edges' error also passes into the formation energies of charged states, and of those with a shallow or localised carrier.", "The remaining notes are on the crystal's structure and ground state.", "The gap in r²SCAN+rVV10 is typically 20 to 30% too narrow, by our tests."], "structure": {"cell": {"a": 5.908}, "sites": [["Ca", "4a", 0, 0, 0], ["Se", "4b", 0.5, 0.5, 0.5]], "relaxed_in": "r²SCAN+rVV10", "starting_structure": "a measured one from the Crystallography Open Database"}, "values": {"host_band_gap_eV": 2.97, "stable_charges": [1, 0], "transition_levels": [{"charges": "+1/0", "above_valence_band_eV": 2.92, "below_conduction_band_eV": 0.05, "kind": "shallow donor"}], "formation_energy_with_fermi_level_at_valence_band_top_eV": {"+1": -1.6, "0": 1.32}, "formation_energy_with_fermi_level_in_mid_gap_eV": -0.12, "growth_for_these_energies": {"favours_the_defect": "most", "chemical_potentials_from_elements_at_0_K_eV": {"Li": 0.0}, "in_equilibrium_with": ["elemental Li"]}}, "ground_state": {"method": "r²SCAN+rVV10", "program": "our DFT code", "energy_above_hull_meV_per_atom": 0, "magnetic_order": "none"}, "notes_on_the_results": {"notes": ["Aligned by the mean electrostatic potential, HSE06's valence-band top lies 0.29 eV below r²SCAN+rVV10's, and its conduction-band bottom 0.22 eV above r²SCAN+rVV10's, whose gap is 2.45 eV with the supercell's settings. Unless it is said below, a deep level stays put while those edges move, so its depth changes by that edge's shift.", "The level (+1/0) is shallow: no deeper state of its electron was found by a search that began in PBEsol, and a hydrogen-like model with a calculated band mass of 0.39 free-electron masses binds it by roughly 0.046 eV.", "At a charge of +1, it has 4 Se at 2.47 to 2.50 Å and 4 Ca at 2.79 Å.", "With the Fermi level less than 1.60 eV above the valence-band top its energy is below zero, so it would form until it had pushed the Fermi level back."], "on_the_method": {"known_error": "This sort of defect wasn't checked systematically, but donors' levels deeper than 0.1 eV were 0.4 eV from measured ones on average, and anion vacancies' 0.6 eV; formation energies were 0.5 eV off for Schottky and Frenkel pairs, nearly all in halides, and a like calculation of neutral oxygen vacancies was 0.8 eV off."}}, "run_times": {"this_property": ["Our DFT code, r²SCAN single point, 2 runs (2 atoms): 4 s (6×6×6 k-mesh) and 4 s (9×9×9 k-mesh) on 4 vCPUs (AMD EPYC).", "Our DFT code, r²SCAN single point with band energies, 2 runs (2 atoms, 6×6×6 k-mesh): 4 s (bands at 46 k-points) and 4 s (bands at 6 k-points) on 4 vCPUs (AMD EPYC).", "Our DFT code, HSE06 single point (2 atoms, 6×6×6 k-mesh): 4 s on 16 vCPUs (AMD EPYC).", "Our DFT code, r²SCAN single point with band energies (2 atoms, 7×7×7 k-mesh, bands at 4 k-points): 4 s on 4 vCPUs (AMD EPYC).", "Our DFT code, r²SCAN DFPT Γ-point phonons, permittivity and Born charges with their ground state (2 atoms, 6×6×6 k-mesh, further k-points of its own for the field's response): 11 s on 4 vCPUs (AMD EPYC).", "pydefect, finite-size charge corrections, 4 runs: 2 to 3 s each on 4 vCPUs (AMD EPYC), summing to 10 s.", "Its runs, timed or not, include those on the perfect crystal, and any on an element, but not those behind its hull of competing phases."]}}